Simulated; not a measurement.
{"material": "amorphous Si₅₂B₃₄P₁₄ oxide", "family": "silicate glasses and oxynitrides", "design": {"base": "Si", "second": "P", "second_percent": 14, "third": "B", "third_percent": 34, "fourth": null, "fourth_percent": 0, "nitrogen": 0}, "nominal_atomic_percent": {"B": 11.72, "O": 65.52, "P": 4.83, "Si": 17.93}, "method": "One cell of this glass, which learned potentials quenched from the melt and DFT then relaxed. One cell's values scatter about the glass's. Springs kept the hot anions from pairing. So fast a quench leaves more disorder than a real glass has, and the composition may really crystallise or unmix. VASP then calculated the cells in r²SCAN+rVV10 at one k-point, without spin. A cell counts as relaxed if no force is over 0.15 eV/Å. A learned potential proposes how the ions follow a strain or a field, and directions in which it slides are pinned. That can leave one cell's modulus a fifth too high. The moduli are Voigt's averages, an upper bound. Neighbours are counted within 1.32 times the cation's usual distance to its three nearest anions, and their means are over the cations. The mean bond length averages each kind of bond's median. The formation energy is from the elements' crystals and molecules, whose runs had their own cutoff and k-meshes, with no correction. The electrons' responses are plain r²SCAN's. The spectrum is of independent electrons on a finer mesh, with the empty bands raised by HSE06's shift. Tauc's line is fitted where α is 30,000 to 200,000 per cm, and no gap is given where it ends well below the cells' lowest transitions. The index is at 633 nm, from ε∞ in a finite field, with that spectrum's dispersion.", "check_against_measurements": {"summary": "Against measurements on dense films and bulk glasses of oxides and oxynitrides, this method's mean error, and its root-mean-square error in a change, were: density 1% low and 5% (45 cases); Young's modulus 18% low and 21% (29 cases); index 1% high and 3% (34 cases); dielectric constant κ 3% low and 37% (76 cases); Tauc gap 13% low and 23% (31 cases, and 1 with no value). Over amorphous materials of all sorts, they were 1% high and 2% for 50 bond lengths, and 1% high and 13% for 53 coordination numbers. No formation energy or thermal conductivity was compared.", "properties": {"density": {"bar": "met", "least_change_taken_as_resolved": "12%"}, "Young's modulus": {"bar": "missed, with an error in a change of 21% (23% among films), against a bar of 11% and 64% for predicting no change", "least_change_taken_as_resolved": "26%"}, "refractive index": {"bar": "missed, with an error in a change of 4.1% among films, against a bar of 3.5% and 19% for predicting no change", "least_change_taken_as_resolved": "7%"}, "dielectric constant κ": {"bar": "missed, with an error in a change of 37% (45% among films), against a bar of 15% and 90% for predicting no change", "least_change_taken_as_resolved": "45%"}, "Tauc gap": {"bar": "missed, with an error in a change of 23%, against a bar of 9% and 39% for predicting no change", "least_change_taken_as_resolved": "26%"}, "mean bond length": {"bar": "missed, with an error in a change of 2.7% among films, against a bar of 2% and 22% for predicting no change", "least_change_taken_as_resolved": "4%"}, "mean coordination number": {"bar": "missed, with an error in a change of 13% (15% among films), against a bar of 10% and 69% for predicting no change", "least_change_taken_as_resolved": "17%"}}}, "atoms_in_the_cell": {"B": 12, "O": 64, "P": 4, "Si": 18}, "density_g_per_cm3": 2.249, "youngs_modulus_gpa": 60.084, "mean_coordination": 3.676, "mean_bond_length_angstrom": 1.538, "formation_energy_ev_per_atom": -2.736, "bulk_modulus_gpa": 34.169, "shear_modulus_gpa": 24.892, "failures": [], "structure_from_the_learned_potential": {"cubic_cell_side_angstrom": 11.014, "positions_angstrom": {"B": [[9.594, 10.358, 8.727], [5.215, 4.592, 7.423], [7.929, 10.215, 3.576], [9.026, 8.064, 8.212], [3.524, 8.198, 5.119], [2.605, 7.942, 10.363], [4.906, 2.121, 6.929], [1.265, 0.59, 10.317], [1.675, 3.638, 1.513], [0.056, 3.163, 5.291], [10.923, 2.12, 0.43], [1.248, 10.396, 6.378]], "O": [[5.446, 7.909, 7.751], [4.002, 5.164, 7.123], [5.65, 4.242, 2.051], [8.477, 9.109, 4.208], [2.065, 0.364, 6.809], [2.296, 0.358, 9.458], [2.587, 6.672, 10.944], [7.201, 4.697, 4.015], [8.036, 7.155, 8.058], [5.339, 1.253, 5.952], [7.015, 0.008, 4.224], [10.012, 4.934, 8.539], [0.591, 1.774, 10.3], [6.767, 6.596, 5.835], [1.222, 9.162, 6.958], [3.919, 6.898, 5.38], [9.143, 6.487, 10.675], [3.181, 10.725, 1.632], [7.064, 2.075, 0.095], [5.523, 3.337, 7.033], [0.387, 5.399, 10.73], [10.968, 8.216, 4.115], [0.358, 10.625, 5.351], [0.964, 10.753, 0.362], [6.623, 1.121, 8.758], [8.064, 3.356, 2.132], [6.149, 5.363, 8.051], [4.16, 10.209, 8.091], [8.423, 2.997, 8.15], [7.392, 8.074, 0.591], [1.045, 0.211, 3.037], [1.705, 8.17, 9.368], [2.123, 3.763, 2.78], [9.653, 1.687, 0.7], [9.239, 0.644, 8.737], [2.303, 4.906, 9.084], [10.341, 7.673, 8.158], [9.638, 0.494, 3.763], [2.844, 4.72, 5.02], [8.995, 6.565, 4.409], [4.155, 9.209, 5.733], [9.467, 7.632, 2.089], [7.933, 1.087, 6.451], [9.063, 3.944, 10.783], [7.678, 5.764, 1.81], [1.5, 6.274, 3.224], [0.288, 4.345, 4.649], [1.377, 8.75, 2.006], [5.468, 9.549, 1.397], [3.489, 8.905, 10.775], [6.43, 10.002, 6.614], [8.595, 4.793, 6.258], [7.292, 10.505, 10.73], [3.91, 1.818, 7.812], [2.56, 8.508, 4.234], [8.689, 9.381, 8.404], [10.9, 10.047, 8.979], [10.519, 3.107, 6.529], [4.873, 0.379, 10.689], [2.387, 4.278, 0.528], [0.519, 2.932, 1.34], [7.911, 10.201, 2.2], [0.481, 2.006, 4.634], [1.781, 6.378, 6.643]], "P": [[3.03, 5.822, 6.128], [1.939, 5.295, 10.43], [7.016, 4.496, 2.467], [0.026, 0.586, 4.174]], "Si": [[5.052, 9.325, 7.078], [6.678, 0.338, 5.754], [8.041, 1.453, 8.017], [8.445, 6.962, 1.032], [6.591, 6.806, 7.446], [9.895, 5.163, 10.127], [4.231, 10.136, 0.548], [3.111, 0.433, 8.065], [1.62, 10.341, 1.774], [8.425, 2.741, 0.657], [1.343, 7.878, 3.388], [0.581, 8.687, 8.364], [7.893, 5.671, 5.127], [9.446, 7.925, 3.695], [6.42, 0.794, 10.337], [7.039, 9.581, 1.016], [9.42, 3.99, 7.367], [1.656, 4.804, 3.898]]}}, "structure_relaxed_by_dft": {"cubic_cell_side_angstrom": 10.96, "positions_angstrom": {"B": [[9.55, 10.292, 8.668], [5.18, 4.585, 7.456], [8.163, 10.389, 3.525], [9.009, 7.98, 8.204], [3.528, 8.141, 5.075], [2.65, 7.926, 10.312], [4.885, 2.155, 6.842], [1.228, 0.568, 10.189], [1.704, 3.58, 1.541], [10.938, 3.118, 5.245], [10.864, 2.082, 0.414], [1.192, 10.321, 6.298]], "O": [[5.469, 7.939, 7.745], [3.96, 5.139, 7.146], [5.592, 4.237, 2.086], [8.512, 9.139, 4.15], [2.025, 0.346, 6.682], [2.259, 0.366, 9.326], [2.613, 6.649, 10.882], [7.178, 4.653, 4.021], [8.03, 7.061, 8.043], [5.325, 1.303, 5.86], [7.058, 0.108, 4.128], [10.019, 4.89, 8.526], [0.533, 1.741, 10.199], [6.68, 6.509, 5.866], [1.191, 9.085, 6.862], [3.873, 6.84, 5.403], [9.077, 6.463, 10.631], [3.12, 10.673, 1.667], [7.026, 2.076, 0.069], [5.524, 3.355, 7.016], [0.405, 5.421, 10.727], [10.958, 8.122, 4.117], [0.237, 10.562, 5.31], [0.959, 10.668, 0.296], [6.552, 1.124, 8.684], [7.995, 3.317, 2.144], [6.076, 5.365, 8.132], [4.15, 10.206, 7.984], [8.377, 2.995, 8.168], [7.346, 8.062, 0.668], [0.866, 0.13, 2.965], [1.785, 8.178, 9.29], [2.137, 3.647, 2.826], [9.6, 1.656, 0.734], [9.172, 0.625, 8.684], [2.282, 4.817, 9.092], [10.33, 7.594, 8.181], [9.437, 0.411, 3.726], [2.807, 4.668, 5.058], [8.908, 6.573, 4.447], [4.184, 9.152, 5.657], [9.458, 7.549, 2.106], [7.912, 1.153, 6.392], [9.063, 3.925, 10.781], [7.631, 5.719, 1.817], [1.517, 6.181, 3.182], [0.267, 4.294, 4.621], [1.348, 8.653, 1.949], [5.482, 9.609, 1.474], [3.526, 8.875, 10.767], [6.439, 10.011, 6.513], [8.569, 4.754, 6.252], [7.218, 10.442, 10.631], [3.844, 1.857, 7.681], [2.586, 8.434, 4.155], [8.656, 9.297, 8.371], [10.873, 10.003, 8.89], [10.456, 3.045, 6.508], [4.813, 0.414, 10.653], [2.397, 4.314, 0.612], [0.569, 2.859, 1.318], [8.023, 10.26, 2.116], [0.259, 1.961, 4.497], [1.742, 6.336, 6.661]], "P": [[2.991, 5.779, 6.155], [1.949, 5.276, 10.422], [6.966, 4.468, 2.482], [10.863, 0.517, 4.116]], "Si": [[5.077, 9.323, 7.001], [6.676, 0.406, 5.639], [7.984, 1.457, 7.971], [8.396, 6.931, 1.057], [6.556, 6.772, 7.474], [9.87, 5.152, 10.106], [4.226, 10.123, 0.608], [3.076, 0.459, 7.942], [1.564, 10.247, 1.72], [8.379, 2.716, 0.666], [1.356, 7.788, 3.338], [0.618, 8.626, 8.306], [7.836, 5.635, 5.144], [9.413, 7.899, 3.705], [6.358, 0.799, 10.264], [7.052, 9.6, 1.05], [9.389, 3.957, 7.367], [1.66, 4.732, 3.899]]}}, "run_times": ["melt and quench on the learned potential PET-MAD-S 1.6 (with VASP's single points, to correct its pressure), 6 runs (96 to 99 atoms): 5,435 to 10,470 s each on 4 vCPUs (AMD EPYC, Intel Xeon).", "r²SCAN+rVV10 relaxation in VASP, 6 runs (96 to 99 atoms): 317 to 633 s each on 16 vCPUs (AMD EPYC, Intel Xeon).", "r²SCAN response to a field in VASP, 4 runs (96 to 99 atoms): 724 to 1,707 s each on 16 vCPUs (AMD EPYC, Intel Xeon).", "r²SCAN response to a field in VASP (again, by damped steps, as the Born charges had missed their sum rule), 3 runs (96 to 99 atoms): 1,009 to 2,431 s each on 16 vCPUs (AMD EPYC, Intel Xeon).", "r²SCAN+rVV10 force constants in VASP, 4 runs (96 to 99 atoms): 358 to 1,059 s each on 16 vCPUs (AMD EPYC, Intel Xeon).", "r²SCAN+rVV10 elastic constants in VASP, 6 runs (96 to 99 atoms): 577 to 1,020 s each on 16 vCPUs (AMD EPYC, Intel Xeon).", "HSE06 levels in VASP, 4 runs (96 to 99 atoms): 152 to 296 s each on 16 vCPUs (AMD EPYC).", "r²SCAN optical spectrum in VASP, 4 runs (96 to 99 atoms): 327 to 551 s each on 16 vCPUs (AMD EPYC, Intel Xeon)."]}